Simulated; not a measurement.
{"material": "amorphous SiO₂/largely crystalline HfO₂ with an oxide layer of 50% Pm and 50% Zr, at 3.6×10¹⁴ cations/cm²", "family": "thinner and thicker dipole layers between amorphous silica and largely crystalline hafnia", "design": {"dopant": "Pm", "codopant": "Zr", "share": 50, "cations": 4}, "added_cations_1e14_per_cm2": {"Pm": 1.81, "Zr": 1.81}, "method": "Learned potentials made this structure. NEP89 quenched the two films, and PET-MAD relaxed them, and then, with every mass set to 25 u, melted the middle of the stack at 5000 K, held it at 3200 K for 4.5 ps, cooled it to 1400 K in 9 ps and then to 100 K, and relaxed it. r²SCAN in our DFT code at 500 eV (PAW, Γ point, dipole correction) then relaxed it for up to 12 steps, towards 0.12 eV/Å. Atoms tagged 0 stayed where the potentials put them, and those tagged 2 moved as one body. The undoped stacks' and crystalline oxides' values were calculated beforehand in our DFT code, with the same PAW files. A threshold shift is the vacuum step of a blank, which is the same stack with a layer of HfO₂, less this stack's. The learned potential is poor for open 4f shells, so it melted La in place of Pm, and only the DFT relaxation tells the two apart. There Pm is trivalent, with its 4f electrons held in the core, so their levels are left out of the gap. The blank's layer has as many cations as this one. What HSE06 adds to the blank is taken from a blank with eight. No cell was tested for whether bonds still join the silica to the hafnia.", "check_against_measurements": "At this dose the method failed its check. With La, Al and Y, mean shifts from the blank were 0.165 V off, where predicting no shift gives 0.166, though the three came out in the measured order. From the stack with no layer, which wasn't the check's zero, they were 0.05 V off. The measured values were interpolated or scaled from other doses, and the other elements and quantities are unchecked at this one. No measured shift was compared for Pm. No measured shift was compared for Zr.", "limits": "There is no silicon channel, gate metal or fixed charge, and the layer was put at the interface by hand. The potentials have no explicit long-range electrostatics. PET-MAD's energies favour large dipoles more than r²SCAN's do, so it probably exaggerates differences between layers. The slab's free faces can set its gap. The melt's height is fixed by an assumed volume for each oxide, which the added thickness mostly repeats.", "note": "This is one small glass. Its step scatters from glass to glass by 0.6 to 1.2 V, depending on the layer, so only the mean of many is a prediction. A state's shares are as our DFT code divides it among the atoms, and another division would give other shares.", "caution": "Some of these results are doubtful; see the notes after them.", "zero_of_the_shifts": "The blank only adds HfO₂ to HfO₂, which should shift nothing, yet its vacuum step lies 0.21 ± 0.05 V from that of the stack with no layer, for an unknown cause. So the zero of these shifts is unsure by about that much, and those from the blank were mostly more negative than the measured ones.", "threshold_shift_of_all_cells_V": {"mean": -0.258, "standard_error": 0.069, "cells": 127, "mean_from_the_stack_with_no_layer": -0.045}, "r2SCAN": {"vacuum_step_hafnia_less_silica_eV": -1.448, "slab_gap_eV": 4.421, "highest_filled_state_shares": {"O": 0.94, "Si": 0.01, "Hf": 0.03, "Zr": 0.01, "Pm": 0.0}, "lowest_empty_state_shares": {"O": 0.4, "Si": 0.0, "Hf": 0.6, "Zr": 0.0, "Pm": 0.0}, "threshold_shift_V": 0.057, "largest_force_left_eV_per_angstrom": 0.352, "dopants": {"Pm": {"effective_coordination_number": 5.45, "oxygen_bond_angstrom": 2.412, "share_of_its_oxygens_on_Si": 0.38, "share_of_its_oxygens_on_Hf": 0.85}, "Zr": {"effective_coordination_number": 4.62, "oxygen_bond_angstrom": 2.024, "share_of_its_oxygens_on_Si": 0.5, "share_of_its_oxygens_on_Hf": 0.5}}, "Si_O_Si_bridges": 42, "oxygens_on_one_Si": 12, "O_O_bonds": 0}, "structure_from_the_learned_potentials": {"cell_angstrom": [10.5, 10.5, 28.0], "elements": "O O O O O O O O O O Si O O Si O Si O Si Si Si O O Si O Si Si O O O O O O O O O Si Si Si Si O O O O Si Si Si Si O O O O O O Si O Si Si Si O Si Si O O O Si O O O O O O O O O Hf O O Hf O O O O Hf Hf O Hf Hf O O O O O O O Hf Hf Hf O O O Hf O O O O Hf O O O O O Hf Hf O O O O Hf O O O Hf Hf O O Hf Hf O O O Hf O Hf O O Hf Hf O Hf O Hf O O O O Zr Pm O O O O O O Pm Zr", "tags": "11111101011001100110110011000111111010000000110010101101010001010100000021221212222211112112111112211221111222121222221121212211222221111121221111111111111", "positions_angstrom": [[2.049, 10.295, 13.225], [3.098, 3.9, 15.021], [9.201, 9.878, 10.758], [1.154, 0.434, 10.123], [5.432, 2.742, 15.22], [6.714, 0.374, 15.225], [4.453, 9.65, 6.874], [10.419, 2.387, 11.35], [8.537, 1.467, 6.426], [8.712, 6.589, 11.267], [4.335, 3.247, 14.16], [7.376, 3.233, 5.113], [0.946, 4.693, 7.115], [2.358, 1.355, 12.992], [5.793, 0.129, 10.694], [6.876, 3.673, 9.036], [5.668, 2.308, 6.638], [5.723, 9.28, 11.57], [1.246, 2.05, 10.422], [7.638, 4.477, 6.154], [7.842, 4.484, 10.114], [6.953, 2.118, 9.519], [7.037, 1.801, 5.898], [3.736, 7.984, 8.934], [1.171, 5.938, 11.873], [10.296, 10.238, 9.623], [4.227, 7.091, 6.527], [0.634, 2.072, 6.706], [2.06, 8.692, 7.008], [5.795, 8.012, 10.584], [3.738, 1.76, 13.755], [4.207, 6.718, 13.203], [7.126, 9.218, 12.412], [0.262, 5.246, 10.682], [1.745, 7.441, 11.926], [10.15, 5.696, 7.138], [9.192, 6.758, 12.814], [1.544, 3.213, 7.444], [5.978, 0.838, 9.285], [6.539, 0.26, 5.521], [0.088, 8.867, 8.84], [5.784, 6.479, 8.503], [7.687, 3.846, 7.652], [4.573, 2.698, 7.764], [3.978, 5.461, 12.249], [4.857, 7.05, 9.708], [0.469, 8.68, 7.258], [9.09, 5.178, 6.013], [4.346, 5.85, 10.686], [5.279, 3.87, 8.678], [9.452, 8.352, 13.029], [10.352, 9.984, 6.482], [2.476, 2.027, 11.5], [8.686, 9.546, 12.223], [9.738, 0.863, 8.613], [8.298, 4.739, 14.67], [5.798, 6.813, 6.896], [9.189, 5.456, 10.17], [4.536, 1.378, 8.72], [9.944, 0.983, 7.012], [3.575, 8.362, 7.344], [8.144, 6.242, 13.921], [6.461, 5.6, 6.067], [4.769, 4.156, 12.885], [6.073, 9.755, 6.738], [4.443, 9.301, 12.49], [9.519, 5.755, 8.632], [6.605, 8.215, 6.586], [3.15, 3.108, 7.103], [6.627, 10.364, 8.153], [1.504, 2.949, 9.032], [10.481, 7.232, 6.741], [4.589, 1.653, 21.07], [8.15, 6.09, 17.455], [1.087, 8.374, 22.459], [1.084, 9.628, 20.876], [8.598, 8.369, 16.168], [6.335, 5.79, 21.359], [1.209, 2.24, 13.864], [1.089, 6.903, 21.072], [6.335, 4.415, 22.829], [8.083, 9.63, 20.876], [9.836, 5.792, 21.359], [4.588, 3.123, 22.461], [4.717, 0.406, 17.119], [1.288, 4.816, 15.372], [2.957, 8.37, 13.388], [1.063, 5.912, 17.172], [8.086, 6.906, 21.069], [8.444, 3.584, 13.532], [9.901, 3.232, 18.84], [1.09, 4.377, 20.879], [0.939, 8.49, 16.989], [6.361, 0.349, 19.291], [0.995, 4.506, 18.722], [1.144, 9.704, 18.669], [2.722, 7.437, 16.638], [2.838, 1.975, 22.887], [2.836, 4.416, 22.838], [1.935, 6.598, 14.896], [7.885, 9.513, 18.794], [9.832, 1.976, 22.886], [2.838, 7.227, 22.887], [9.761, 4.689, 15.437], [9.671, 8.431, 18.866], [6.208, 1.748, 16.724], [0.949, 0.664, 17.273], [6.336, 9.667, 22.835], [8.087, 1.658, 21.061], [4.586, 6.905, 21.068], [4.667, 2.981, 17.745], [9.834, 0.54, 21.36], [4.57, 4.733, 18.556], [6.335, 7.224, 22.886], [9.836, 7.226, 22.885], [4.592, 9.629, 20.874], [4.584, 4.378, 20.878], [2.836, 0.541, 21.359], [3.039, 8.465, 18.414], [0.037, 5.865, 13.094], [1.085, 1.653, 21.076], [8.174, 4.516, 18.7], [4.588, 8.374, 22.459], [9.916, 5.724, 19.189], [2.837, 9.667, 22.828], [8.086, 3.124, 22.455], [4.607, 9.738, 18.734], [8.157, 0.338, 17.298], [8.086, 4.382, 20.873], [6.341, 1.973, 22.884], [8.086, 8.375, 22.46], [9.835, 4.418, 22.831], [6.339, 0.538, 21.359], [2.785, 5.298, 19.253], [3.566, 8.604, 15.342], [9.846, 7.202, 17.373], [9.707, 1.7, 17.567], [6.984, 4.816, 15.555], [1.086, 3.126, 22.464], [6.26, 8.482, 18.21], [2.837, 5.788, 21.364], [9.831, 9.668, 22.832], [9.847, 0.424, 19.226], [6.351, 5.309, 19.219], [1.39, 3.413, 17.045], [9.794, 2.184, 13.277], [6.427, 6.938, 16.105], [2.823, 0.354, 19.234], [7.709, 2.877, 17.619], [4.321, 6.11, 17.079], [2.404, 4.939, 12.21], [9.506, 1.518, 15.455], [8.979, 0.312, 13.206], [2.857, 1.678, 16.406], [8.47, 10.251, 15.28]]}, "structure_after_r2SCAN": {"cell_angstrom": [10.5, 10.5, 28.0], "elements": "O O O O O O O O O O Si O O Si O Si O Si Si Si O O Si O Si Si O O O O O O O O O Si Si Si Si O O O O Si Si Si Si O O O O O O Si O Si Si Si O Si Si O O O Si O O O O O O O O O Hf O O Hf O O O O Hf Hf O Hf Hf O O O O O O O Hf Hf Hf O O O Hf O O O O Hf O O O O O Hf Hf O O O O Hf O O O Hf Hf O O Hf Hf O O O Hf O Hf O O Hf Hf O Hf O Hf O O O O Zr Pm O O O O O O Pm Zr", "tags": "11111101011001100110110011000111111010000000110010101101010001010100000021221212222211112112111112211221111222121222221121212211222221111121221111111111111", "positions_angstrom": [[1.922, 10.377, 13.148], [2.432, 4.334, 14.619], [9.052, 9.946, 10.672], [1.075, 0.445, 10.197], [4.626, 3.423, 15.475], [6.013, 1.206, 14.988], [4.453, 9.65, 6.874], [10.259, 2.505, 11.172], [8.537, 1.467, 6.426], [8.695, 6.744, 11.144], [3.812, 3.563, 14.111], [7.376, 3.233, 5.113], [0.946, 4.693, 7.115], [2.088, 1.465, 13.02], [5.793, 0.196, 10.723], [6.876, 3.673, 9.036], [5.668, 2.308, 6.638], [5.696, 9.333, 11.568], [1.145, 2.087, 10.402], [7.638, 4.477, 6.154], [7.782, 4.545, 10.108], [6.966, 2.119, 9.506], [7.037, 1.801, 5.898], [3.736, 7.984, 8.934], [1.106, 6.082, 11.76], [10.251, 10.233, 9.628], [4.227, 7.091, 6.527], [0.634, 2.072, 6.706], [2.06, 8.692, 7.008], [5.864, 8.121, 10.519], [3.339, 2.005, 13.907], [4.14, 6.786, 13.335], [7.062, 9.298, 12.495], [0.163, 5.261, 10.705], [1.658, 7.587, 11.75], [10.15, 5.696, 7.138], [9.154, 7.017, 12.676], [1.544, 3.213, 7.444], [5.978, 0.838, 9.285], [6.539, 0.26, 5.521], [0.088, 8.867, 8.84], [5.784, 6.479, 8.503], [7.687, 3.846, 7.652], [4.573, 2.698, 7.764], [3.922, 5.608, 12.243], [4.906, 7.125, 9.699], [0.469, 8.68, 7.258], [9.09, 5.178, 6.013], [4.424, 5.992, 10.74], [5.279, 3.87, 8.678], [9.522, 8.58, 12.853], [10.352, 9.984, 6.482], [2.308, 2.132, 11.542], [8.603, 9.725, 12.178], [9.738, 0.863, 8.613], [7.956, 5.084, 14.348], [5.798, 6.813, 6.896], [9.122, 5.508, 10.152], [4.536, 1.378, 8.72], [9.944, 0.983, 7.012], [3.575, 8.362, 7.344], [8.035, 6.646, 13.749], [6.461, 5.6, 6.067], [4.549, 4.224, 12.844], [6.073, 9.755, 6.738], [4.401, 9.28, 12.457], [9.519, 5.755, 8.632], [6.605, 8.215, 6.586], [3.15, 3.108, 7.103], [6.627, 10.364, 8.153], [1.504, 2.949, 9.032], [10.481, 7.232, 6.741], [3.957, 2.531, 20.753], [7.544, 6.724, 16.939], [0.455, 9.252, 22.143], [0.452, 10.506, 20.56], [7.91, 9.076, 15.774], [5.704, 6.667, 21.042], [0.814, 2.203, 13.763], [0.457, 7.78, 20.755], [5.703, 5.292, 22.513], [7.451, 10.508, 20.56], [9.204, 6.669, 21.043], [3.957, 4.0, 22.144], [4.035, 0.974, 16.843], [0.793, 5.452, 15.143], [2.748, 8.53, 13.314], [0.394, 6.686, 16.808], [7.454, 7.783, 20.753], [8.238, 4.045, 13.124], [9.312, 4.063, 18.426], [0.458, 5.254, 20.563], [0.4, 9.199, 16.712], [5.722, 1.242, 18.919], [0.368, 5.373, 18.423], [0.507, 10.491, 18.333], [2.238, 8.026, 16.507], [2.206, 2.852, 22.57], [2.204, 5.293, 22.521], [1.602, 7.243, 14.664], [7.248, 10.28, 18.542], [9.2, 2.854, 22.57], [2.207, 8.104, 22.571], [9.32, 4.938, 15.269], [9.012, 9.238, 18.482], [5.616, 2.273, 16.729], [0.33, 1.455, 16.973], [5.704, 10.544, 22.518], [7.455, 2.536, 20.744], [3.955, 7.782, 20.751], [3.97, 3.553, 17.868], [9.202, 1.418, 21.044], [3.944, 5.393, 18.387], [5.703, 8.101, 22.57], [9.205, 8.104, 22.569], [3.961, 10.507, 20.558], [3.952, 5.255, 20.562], [2.204, 1.418, 21.043], [2.442, 9.173, 18.193], [-0.028, 6.057, 13.04], [0.454, 2.53, 20.76], [7.552, 5.309, 18.35], [3.956, 9.252, 22.142], [9.251, 6.583, 18.862], [2.205, 10.545, 22.512], [7.455, 4.002, 22.139], [4.005, 10.397, 18.475], [7.526, 1.052, 16.996], [7.455, 5.26, 20.557], [5.709, 2.851, 22.567], [7.454, 9.252, 22.144], [9.203, 5.295, 22.514], [5.707, 1.415, 21.042], [2.17, 6.232, 18.923], [3.479, 8.845, 15.239], [9.167, 8.001, 16.987], [9.063, 2.455, 17.225], [6.514, 5.162, 14.989], [0.455, 4.003, 22.147], [5.657, 9.222, 18.146], [2.206, 6.665, 21.047], [9.2, 10.545, 22.515], [9.214, 1.253, 18.917], [5.733, 6.096, 18.904], [1.003, 4.258, 16.872], [9.499, 2.513, 13.052], [5.649, 7.163, 15.411], [2.176, 1.14, 18.907], [7.05, 3.608, 17.399], [3.782, 6.59, 16.752], [2.361, 5.138, 12.031], [8.883, 2.118, 15.135], [8.712, 0.602, 13.03], [2.35, 2.476, 16.452], [7.709, 10.931, 14.965]]}, "notes_on_the_results": {"known_limit": "Where our DFT code holds a lanthanide's 4f shell in the core, it uses pslibrary's PAW files with an added f projector. That projector was set by agreement with VASP, so a repeat in VASP isn't wholly independent. "}, "run_times": ["melt and quench of 2 cells with the learned potential PET-MAD, 64 runs (155 atoms): 2,363 to 4,359 s each on 4 vCPUs (AMD EPYC, Intel Xeon).", "r²SCAN relaxation in our DFT code, 127 runs (155 atoms): 109 to 729 s each on 16 vCPUs (AMD EPYC, Intel Xeon).", "HSE06 single point in our DFT code, 4 runs (155 atoms): 402 to 594 s each on 16 vCPUs (AMD EPYC)."]}